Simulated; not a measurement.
{"formula": "Tl2MnF6", "space_group": "Fm-3m", "property": "Bader charges", "method": {"name": "r²SCAN+U (U = 1.7 eV on Mn), with Bader's analysis of the density", "program": "our DFT code", "known_error": "In our tests on over 100 crystals, our DFT code's and VASP's mean charges of an element differed by 0.01 e in the median, and by about 0.3 e at most, in perchlorates, where our DFT code's match a calculation with all the electrons."}, "notes": ["A Bader charge is not an oxidation state: in a salt it's usually smaller, and in an alloy it also counts how the atoms share the space.", "Our own script averages the atoms' charges, and gives any maximum of the density on a bond between two like atoms of a non-metal or metalloid to those atoms.", "The values leave out spin–orbit coupling.", "The remaining notes are on the crystal's structure and ground state.", "In our tests on five chlorides and bromides, the gap in r²SCAN with a U was up to 1.5 eV too narrow. We have tested no fluoride, whose gap may be several eV too narrow.", "r²SCAN+U can choose the wrong magnetic order, or give one to a crystal that really has none."], "values": {"mean_charges_e": {"Tl": 0.92, "Mn": 2.24, "F": -0.68}, "mean_basin_volumes_Å3": {"Tl": 27.9, "Mn": 6.1, "F": 14.6}}, "structure": {"cell": {"a": 8.488}, "sites": [["Tl", "8c", 0.25, 0.25, 0.25], ["Mn", "4a", 0, 0, 0], ["F", "24e", 0.2137, 0, 0]], "relaxed_in": "r²SCAN+U (U = 1.7 eV on Mn)", "starting_structure": "a calculated one, made by putting other elements into a structure from the Materials Project or the Crystallography Open Database and relaxing it with the learned potential PET-OMat"}, "ground_state": {"method": "r²SCAN+U", "program": "our DFT code", "energy_above_hull_meV_per_atom": 6, "magnetic_order": "antiferromagnetic"}, "notes_on_the_results": {"notes": ["The basins leave out 2% of the cell, where the density is under 0.001 electrons per bohr³.", "The remaining notes are on the crystal's structure and ground state.", "The crystal lies 6 meV per atom above another structure of this formula, one from our own calculations in space group P-3m1."]}, "run_times": {"this_property": ["Our DFT code, r²SCAN+U single point with Bader charges (18 atoms, 108 k-points, spin-polarised): 51 s on 4 vCPUs (Intel Xeon)."]}}